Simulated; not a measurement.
{"formula": "La2PTe", "space_group": "R3m", "property": "electric field gradients and quadrupole couplings", "method": {"name": "r²SCAN+rVV10", "program": "dft", "known_error": "In our tests on 74 crystals, 83 quadrupole couplings of various elements lay typically 10% from the measured ones, and within 25% four times in five, though small ones can be far off."}, "notes": ["The gradients are for atoms at rest. Vzz is the tensor's principal value of largest size. A coupling is the size of eQVzz/h, for the isotope's tabulated quadrupole moment Q (Stone, IAEA, INDC(NDS)-0833, 2021). A site's number counts its element's sites in the structure's order.", "Spin–orbit coupling is left out, which can move the gradients at and beside Te. In our tests it moved some heavy elements' by next to nothing, and Bi's in Bi₂Se₃ by over half."], "caution": "Some of these results are doubtful; see the notes after them.", "structure": {"cell": {"a": 4.296, "c": 23.046}, "sites": [["La", "3a", 0, 0, 0], ["La", "3a", 0, 0, 0.1915], ["P", "3a", 0, 0, 0.5945], ["Te", "3a", 0, 0, 0.7632]], "relaxed_in": "r²SCAN+rVV10", "starting_structure": "a calculated one from the Alexandria database"}, "values": {"sites": {"La1": {"Vzz_1e21_V_per_m2": -4.53, "asymmetry": 0.0, "Vzz_axis": "along c", "isotope": "139La", "quadrupole_coupling_size_MHz": 22.5, "highest_NQR_line_MHz": 4.83}, "La2": {"Vzz_1e21_V_per_m2": -0.72, "asymmetry": 0.0, "Vzz_axis": "along c", "isotope": "139La", "quadrupole_coupling_size_MHz": 3.59, "highest_NQR_line_MHz": 0.77}, "P": {"Vzz_1e21_V_per_m2": 0.45, "asymmetry": 0.0}, "Te": {"Vzz_1e21_V_per_m2": 2.83, "asymmetry": 0.0}}}, "ground_state": {"method": "r²SCAN+rVV10", "program": "dft", "energy_above_hull_meV_per_atom": 62, "magnetic_order": "none"}, "notes_on_the_results": {"notes": ["At P and Te, a coarser mesh of k-points may change the gradient by up to a quarter, or by 0.04 × 10²¹ V/m² where it is small.", "The remaining notes are on the crystal's structure and ground state.", "The crystal lies 62 meV per atom above another structure of this formula, one from Alexandria in space group R-3m."]}, "run_times": {"this_property": ["r²SCAN+rVV10 single point with electric field gradients, 2 runs (4 atoms): 26 s (4,000 k-points) and 57 s (8,788 k-points) on 16 vCPUs (Intel Xeon)."]}}